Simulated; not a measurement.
{"subject": "Segregation of S in place of Si to the coincidence interface of tetragonal WSi2(110) with Ta-terminated WC-type TaN(0001)", "series": ["Guests in place of Si at the coincidence interface of tetragonal WSi2(110) with Ta-terminated WC-type TaN(0001), in which the guest changes", "S in place of Si at the interfaces of WSi2 (C11b), in which the other material or the faces that meet changes"], "method": "Plane-wave PAW r²SCAN, at a cutoff of 510 eV, with no spin–orbit coupling, zero-point energy or entropy. The periodic cell has 135 sites and one guest for every 0.71 nm² of the interface, 9.0 Å from its images. Its size is fixed, and its second interface, whose atoms are held, is 13.7 Å away across the WSi2. The learned potential PET-MAD proposed forms at the interface from 80 starts. r²SCAN relaxed 8 of those forms, mostly the likeliest to be lowest. The perfect crystal, in a cell of 81 sites, was searched likewise. Throughout, the perfect crystal included, the guest replaces one Si atom. It may prefer another sort of site, which isn't compared here. A guest beside a vacancy wasn't tried, and a large one may lie lower there. Nor was it tried on the sites of the TaN or inside that, where it may lie lower. Relaxations ran to 0.015 eV/Å, looser than the program's default, on 6 k-points with a Gaussian smearing of 0.25 eV. Each energy is a single point on 34 k-points, at a smearing of 0.15 eV, with a search for lower electronic states, extrapolated to no smearing. In those the program solves a few k-points and interpolates to the rest, which isn't its default, and the search's trials take a coarser mesh. The other cells' meshes are about as dense. The other methods are such single points on r²SCAN's lowest structures, scaled to their own volume of WSi2: PBEsol (480 eV, lengths × 0.9988) and RPBE (480 eV, lengths × 1.011). Neighbours are an element's atoms up to 1.25 times as far as its nearest. A segregation energy is a form's energy less that of the guest's lowest form in the perfect crystal, so a negative one means that the interface binds it. The perfect crystal's lowest form was also relaxed in r²SCAN in a cell of 432 sites. That changes its lowest energy by -0.09 eV in r²SCAN, +0.00 eV in PBEsol and +0.02 eV in RPBE, and the segregation energies count from there. Whether the guest would dissolve or precipitate isn't tested.", "known_errors": "In our tests on 6 cases at interfaces, twice the area moved the lowest segregation energy by 0.04 eV on average (8% of the mean size, and at most 0.11 eV), and the change in the work of separation by 0.07 eV on average (8% of the mean size, and at most 0.18 eV). Harder searches on other potentials found a form over 0.05 eV lower, in the bulk or at the interface, in none of 20 random cases, and on the faces in 4 of 20. None of those tests had a compound wire or SiO2. In MoSi2 and WSi2 a defect's energy can converge slowly with the cell's size. So a weak binding's sign may differ at a lower coverage. ", "lab_check": "Too few measurements could be compared to pass or fail our segregation energies at interfaces. Against the only one, a loosely measured enthalpy at Al's interface with Al₂O₃, r²SCAN bound the guest too weakly, by 57% of the measured size.", "clean_interface": {"method": "r²SCAN", "surface_cells_of_wire_and_partner": [4, 9], "angle_between_their_shortest_lattice_vectors_deg": 0.2, "wire_strain_percent": 0, "partner_principal_strains_percent": [3.1, 2.3], "wire_thickness_A": 13.7, "partner_thickness_A": 11.0, "wire_atoms_in_a_full_layer": 12, "wire_atoms_added_at_the_interface": 0, "wires_outer_layers": [{"atoms": 12, "spacing_from_the_partners_first_layer_A": 2.37}], "pairs_across_the_interface": {"Si-N": {"shortest_A": 3.71}, "Si-Ta": {"shortest_A": 2.53, "within_3.37_A": {"pairs_per_nm2": 26.8, "mean_A": 2.85}}, "W-N": {"shortest_A": 3.86}, "W-Ta": {"shortest_A": 2.58, "within_3.98_A": {"pairs_per_nm2": 24.0, "mean_A": 3.27}}}, "work_of_separation_J_m2": 4.76, "work_of_parting_one_layer_within_the_wire_J_m2": 4.04, "found_by": "learned potentials' searches over translations and the number of the wire's formula units, with the lowest forms relaxed in r²SCAN. The orientation and termination were chosen, and the interface was kept sharp."}, "in_the_perfect_crystal": [{"form": "in place of Si", "r²SCAN": {"site_without_the_guest": {"neighbours": "9 Si at a mean 2.88 Å and 5 W at a mean 2.61 Å", "Voronoi_volume_A3": 13.4}, "guest_to_neighbours_A": {"W": [2.57, 2.57, 2.57, 2.57, 2.61], "Si": [2.63, 2.7, 2.7, 2.7, 2.7, 3.22, 3.22, 3.22, 3.22]}, "guest_Voronoi_volume_A3": 13.7, "largest_move_of_the_host_A": 0.08, "guest_Bader_charge_e": -0.9}}], "at_the_interface": [{"form": "in place of Si, 1.4 Å from the plane", "such_places_per_nm2": 1.41, "r²SCAN": {"site_without_the_guest": {"neighbours": "4 W at a mean 2.58 Å, 6 Si at a mean 2.72 Å and 1 Ta at a mean 2.53 Å", "Voronoi_volume_A3": 13.3}, "guest_to_neighbours_A": {"Ta": [2.45], "W": [2.46, 2.53, 2.56, 2.75], "Si": [2.59, 2.6, 2.62, 2.78, 3.1, 3.18]}, "guest_Voronoi_volume_A3": 13.7, "largest_move_of_the_host_A": 0.11, "guest_Bader_charge_e": -1.1, "segregation_energy_eV": -1.28}}, {"form": "in place of Si, 1.4 Å from the plane", "such_places_per_nm2": 1.41, "r²SCAN": {"site_without_the_guest": {"neighbours": "4 W at a mean 2.58 Å, 6 Si at a mean 2.74 Å and 1 Ta at a mean 2.53 Å", "Voronoi_volume_A3": 13.4}, "guest_to_neighbours_A": {"Ta": [2.45], "W": [2.49, 2.5, 2.5, 2.78], "Si": [2.62, 2.68, 2.69, 2.69, 3.09, 3.22]}, "guest_Voronoi_volume_A3": 13.8, "largest_move_of_the_host_A": 0.1, "guest_Bader_charge_e": -1.06, "segregation_energy_eV": -1.23}}, {"form": "in place of Si, 0.5 Å from the plane", "such_places_per_nm2": 1.41, "r²SCAN": {"site_without_the_guest": {"neighbours": "4 Si at a mean 2.63 Å, 4 W at a mean 2.70 Å and 3 Ta at a mean 2.85 Å", "Voronoi_volume_A3": 14.4}, "guest_off_that_site_A": 0.6, "guest_to_neighbours_A": {"Ta": [2.41, 2.45, 2.59], "Si": [2.45, 2.7], "W": [2.48, 2.69], "N": [3.16]}, "guest_Voronoi_volume_A3": 14.9, "largest_move_of_the_host_A": 0.17, "guest_Bader_charge_e": -1.14, "segregation_energy_eV": -1.07}}, {"form": "in place of Si, 0.5 Å from the plane", "such_places_per_nm2": 1.41, "r²SCAN": {"site_without_the_guest": {"neighbours": "4 W at a mean 2.62 Å, 4 Si at a mean 2.64 Å and 2 Ta at a mean 2.77 Å", "Voronoi_volume_A3": 14.3}, "guest_off_that_site_A": 0.91, "guest_to_neighbours_A": {"Si": [2.38, 2.77], "Ta": [2.4, 2.43, 2.73], "W": [2.44, 2.62], "N": [3.2]}, "guest_Voronoi_volume_A3": 14.8, "largest_move_of_the_host_A": 0.26, "guest_Bader_charge_e": -1.18, "segregation_energy_eV": -1.04}}, {"form": "in place of Si, 0.5 Å from the plane", "such_places_per_nm2": 1.41, "r²SCAN": {"site_without_the_guest": {"neighbours": "4 Si at a mean 2.63 Å, 4 W at a mean 2.64 Å and 2 Ta at a mean 2.75 Å", "Voronoi_volume_A3": 14.3}, "guest_off_that_site_A": 1.09, "guest_to_neighbours_A": {"Si": [2.2], "Ta": [2.33, 2.48, 2.53], "W": [2.4, 2.51]}, "guest_Voronoi_volume_A3": 14.5, "largest_move_of_the_host_A": 0.3, "guest_Bader_charge_e": -1.41, "segregation_energy_eV": -0.84}}, {"form": "in place of Si, 1.1 Å from the plane", "such_places_per_nm2": 1.41, "r²SCAN": {"site_without_the_guest": {"neighbours": "4 Si at a mean 2.67 Å, 4 W at a mean 2.60 Å and 3 Ta at a mean 2.86 Å", "Voronoi_volume_A3": 14.0}, "guest_to_neighbours_A": {"W": [2.45, 2.48, 2.55, 2.91], "Ta": [2.57, 2.61, 3.13], "Si": [2.64, 2.74, 2.83, 2.87]}, "guest_Voronoi_volume_A3": 14.1, "largest_move_of_the_host_A": 0.14, "guest_Bader_charge_e": -1.09, "segregation_energy_eV": -0.64}}, {"form": "in place of Si, 0.6 Å from the plane (the roomiest site)", "such_places_per_nm2": 1.41, "r²SCAN": {"site_without_the_guest": {"neighbours": "4 Si at a mean 2.64 Å, 4 W at a mean 2.67 Å and 2 Ta at a mean 2.77 Å", "Voronoi_volume_A3": 14.6}, "guest_off_that_site_A": 0.6, "guest_to_neighbours_A": {"Si": [2.36, 2.86], "Ta": [2.46, 2.52, 2.72], "W": [2.52, 2.53]}, "guest_Voronoi_volume_A3": 14.8, "largest_move_of_the_host_A": 0.18, "guest_Bader_charge_e": -1.23, "segregation_energy_eV": -0.52}}, {"form": "in place of Si, 3.5 Å from the plane (the tightest site)", "such_places_per_nm2": 1.41, "r²SCAN": {"site_without_the_guest": {"neighbours": "5 Si at a mean 2.58 Å and 5 W at a mean 2.60 Å", "Voronoi_volume_A3": 13.1}, "guest_to_neighbours_A": {"W": [2.48, 2.54, 2.56, 2.57, 2.64], "Si": [2.56, 2.61, 2.7, 2.71, 2.73, 3.19]}, "guest_Voronoi_volume_A3": 13.4, "largest_move_of_the_host_A": 0.13, "guest_Bader_charge_e": -0.94, "segregation_energy_eV": -0.31}}], "lowest_form": {"segregation_energy_eV": {"r²SCAN": -1.28, "PBEsol": -1.22, "RPBE": -1.2}, "agreement": "The methods agree on the sign. In r²SCAN, PBEsol and RPBE the interface binds the guest. They span 0.08 eV, or 6% of the largest."}, "cohesion": {"method": "The cell is parted between its two materials by 13 Å of vacuum, with a dipole correction, and relaxed. The change in the work of separation is the guest's energy on the faces less that in its lowest form at the interface (Rice and Wang's measure), so a positive one strengthens it and a negative one embrittles it. This is ideal brittle parting, with no plasticity, and it matters only as far as the guest gathers there. r²SCAN relaxed 3 of the potential's forms on the faces. The two materials stay joined at the cell's second interface.", "lab_check": "This sort missed its lab check, of the sign of a guest's effect on adhesion. With the guest in the lowest form that counted on either face, r²SCAN (in some cases r²SCAN+rVV10) had the right sign in 12 of 13 cases where it lowers a measured adhesion, and in 6 of 11 where it raises one (3 of 11 before we found values on oxides' faces unsound, and stopped counting them). With the guest kept on the wire's face those were 9 of 13 and 9 of 11. Most of the measurements are loose, and a bare face can be far more reactive than a real one.", "doubts": ["Some of these results are doubtful; see the notes after them."], "with_the_guest_on_the_face_of_the_wire": {"form": "1.1 Å beyond the outermost plane of the face of WSi2, with one Si site left empty 1.7 Å away", "r²SCAN": {"site_without_the_guest": {"neighbours": "4 Si at a mean 2.62 Å and 4 W at a mean 2.62 Å"}, "guest_off_that_site_A": 1.67, "guest_to_neighbours_A": {"Si": [2.11], "W": [2.55, 2.57]}, "largest_move_of_the_host_A": 0.28, "guest_Bader_charge_e": -1.2, "change_in_work_function_eV": 0.2, "segregation_energy_eV": -3.14}, "change_in_work_of_separation_eV_per_guest": {"r²SCAN": -1.86, "PBEsol": -1.27, "RPBE": -1.79}, "at_this_coverage": {"r²SCAN": {"J_m2": -0.42, "percent_of_the_clean_work": -8.8}}, "agreement": "The methods agree on the sign. In r²SCAN, PBEsol and RPBE it lowers the work of this parting, which isn't the easiest. They span 0.59 eV, or 32% of the largest."}, "with_the_guest_on_the_face_of_the_other_material": {"form": "1.7 Å beyond the outermost plane of the face of TaN, with one Si site left empty on the other face", "r²SCAN": {"site_without_the_guest": {"neighbours": "4 Si at a mean 2.62 Å and 4 W at a mean 2.62 Å"}, "guest_to_neighbours_A": {"Ta": [2.47, 2.47, 2.48], "N": [3.14]}, "largest_move_of_the_host_A": 0.06, "guest_Bader_charge_e": -1.06, "change_in_work_function_eV": 0.06, "segregation_energy_eV": -5.05}, "change_in_work_of_separation_eV_per_guest": {"r²SCAN": -3.77, "PBEsol": -3.07, "RPBE": -3.64}, "at_this_coverage": {"r²SCAN": {"J_m2": -0.85, "percent_of_the_clean_work": -17.9}}, "agreement": "The methods agree on the sign. In r²SCAN, PBEsol and RPBE it lowers the work of separation of the interface. They span 0.70 eV, or 19% of the largest."}, "notes_on_the_results": {"doubts": ["In r²SCAN, on the faces, the cell without the guest is magnetic, which may be an artefact.", "The clean WSi2 parts more easily within itself, so this isn't where the joint would break, and its own atoms may also gain by staying on the other face."]}}, "structure": {"about": "The lowest form at the interface, relaxed in r²SCAN, in Å, from the guest outwards. The interface is normal to z.", "cell": [[9.029, 0.0, 0.0], [4.46, 7.851, 0.0], [-0.123, 0.212, 24.719]], "atoms": "S 0.00 0.00 0.00; Ta 0.09 -0.29 2.43; W 1.20 0.61 -2.07; W 0.06 2.53 0.10; W -2.18 -1.34 0.08; Si -1.08 -0.70 -2.25; Si 0.07 -2.60 0.19; Si -2.29 1.25 0.25; W 2.38 -1.36 0.11; Si 2.46 1.27 0.28; Si -1.08 1.96 -2.14; Si 1.24 -2.00 -2.13; Ta -1.51 2.32 2.51; Ta 1.54 2.34 2.53; Ta -2.91 -0.33 2.56; W -3.30 0.64 -2.14; Ta 3.02 -0.35 2.60; Si 1.19 3.23 -2.12; W -1.03 -3.28 -2.15; Ta -1.34 -2.96 2.49; Si 3.47 -0.66 -2.11; Ta 1.48 -2.96 2.47; N -1.43 0.55 3.96; N 1.53 0.54 3.98; Si -3.28 -1.97 -2.20; Si 0.11 -0.01 -4.42; Si -2.09 3.90 0.22; Si -4.43 0.01 0.40; N 0.08 -2.06 3.95; Si 3.47 1.95 -2.09; Si 2.23 3.92 0.21; N 0.02 3.14 3.93; Si -2.20 1.28 -4.40; Si -4.40 -2.58 -0.09; W 0.07 2.58 -4.40; W -2.17 -1.33 -4.43; Si 0.09 -2.65 -4.41; Si 2.33 1.28 -4.41; W 2.35 -1.32 -4.39; N -2.94 -2.09 3.93; W 4.59 2.74 0.10; Ta 0.05 -0.34 5.37; N 3.06 -2.09 3.94; Ta 4.55 2.12 2.61; Ta -4.47 -2.94 2.42; N 3.05 3.14 3.97; Ta -1.48 2.28 5.38; Ta 1.54 2.28 5.38; N 4.56 0.47 4.04; Ta -2.96 -0.35 5.39; Ta 3.06 -0.35 5.41; Si -4.42 -0.02 -4.40; Ta -1.44 -2.96 5.35; Si -2.13 -3.95 -4.41; Ta 1.57 -2.97 5.37; Si -4.42 -2.65 -4.43; W -5.54 -3.30 -2.16; W 1.21 0.63 -6.68; Si -1.05 -0.69 -6.70; W 4.58 2.59 -4.40; Si 5.71 3.26 -2.12; N -1.46 0.53 6.81; N 1.55 0.53 6.82; Si -1.04 1.95 -6.68; Si 1.23 -1.98 -6.67; N 0.06 -2.09 6.80; Ta 4.55 2.26 5.41; W -3.30 0.63 -6.67; N 0.02 3.14 6.80; W -1.02 -3.30 -6.68; Si 1.19 3.25 -6.68; Si 3.46 -0.69 -6.67; Ta -4.45 -2.96 5.35; N -2.95 -2.09 6.79; Si -3.27 -1.99 -6.71; N 3.07 -2.09 6.81; Si 3.47 1.95 -6.69; N 6.02 3.15 3.97; N 3.03 3.14 6.81; N 4.55 0.52 6.84; Ta 0.05 -0.35 8.25; Ta 1.54 2.27 8.24; Ta -1.47 2.27 8.26; Ta -2.97 -0.34 8.23; Ta 3.06 -0.35 8.28; Ta -1.45 -2.96 8.21; Ta 1.57 -2.96 8.25; Si -6.65 -3.95 -4.43; Si 0.09 -0.03 -8.97; Si -2.20 1.27 -8.91; W -5.53 -3.30 -6.68; W -2.15 -1.34 -8.96; W 0.08 2.61 -8.95; W 2.35 -1.33 -8.93; Si 2.33 1.29 -8.97; Si 0.11 -2.65 -8.98; Si 5.69 3.24 -6.69; N 6.05 3.14 6.83; Ta 4.54 2.27 8.26; N -1.44 0.52 9.66; Ta -4.46 -2.96 8.21; N 1.54 0.53 9.70; N 0.05 -2.11 9.65; Si -4.41 -0.02 -8.91; Si -2.12 -3.95 -9.01; N 0.03 3.13 9.65; N -3.00 -2.07 9.58; Si -4.40 -2.64 -8.99; N 3.06 -2.11 9.69; W 4.59 2.58 -8.94; N 3.04 3.15 9.65; N 4.56 0.53 9.69; Ta 0.06 -0.40 11.12; Si -1.08 1.91 -11.01; W 1.17 0.65 -11.21; Si -1.12 -0.65 -11.32; Ta 1.58 2.24 11.10; Ta -2.93 -0.32 11.06; Ta -1.56 -2.89 11.00; Ta -1.42 2.27 11.19; Si 1.27 -1.90 -11.30; Si 3.52 -0.69 -11.01; Ta 3.07 -0.38 11.20; Ta 1.52 -3.04 11.15; W -3.34 0.61 -11.19; W -0.89 -3.36 -11.20; N 6.05 3.15 9.67; Si -6.66 -3.94 -8.97; Si 1.16 3.31 -11.35; Si 3.43 1.88 -11.29; Si -3.23 -2.02 -11.46; Ta 4.58 2.35 11.12; Ta -4.46 -2.99 11.04; W -5.54 -3.27 -11.22; Si 5.77 3.16 -11.31"}, "run_times": ["relaxations with the learned potential PET-MAD, which propose the guest's sites, 3 runs (81 to 135 atoms): 55 to 171 s each on 16 vCPUs (AMD EPYC, Intel Xeon).", "r²SCAN relaxation, 13 runs (81 to 135 atoms): 20 to 773 s each on 8 vCPUs (AMD EPYC, Intel Xeon).", "r²SCAN single point, with a search for lower electronic states, in the DFT code, 4 runs (81 atoms): 194 to 464 s each on 8 vCPUs (AMD EPYC).", "PBEsol stresses of the perfect crystal, for its lattice, in the DFT code (3 atoms): 22 s on 16 vCPUs (AMD EPYC).", "PBEsol single point, with a search for lower electronic states, in the DFT code, 4 runs (81 atoms): 87 to 263 s each on 8 vCPUs (AMD EPYC, Intel Xeon).", "RPBE stresses of the perfect crystal, for its lattice, in the DFT code (3 atoms): 25 s on 16 vCPUs (AMD EPYC).", "RPBE single point, with a search for lower electronic states, in the DFT code, 4 runs (81 atoms): 96 to 252 s each on 8 vCPUs (AMD EPYC).", "r²SCAN single point, with a search for lower electronic states, in the DFT code, 9 runs (135 atoms): 507 to 1,605 s each on 16 vCPUs (AMD EPYC, Intel Xeon).", "PBEsol single point, with a search for lower electronic states, in the DFT code (135 atoms): 340 s on 16 vCPUs (AMD EPYC).", "PBEsol single point, with a search for lower electronic states, in the DFT code, 2 runs (135 atoms): 25 to 65 s each on one H200.", "RPBE single point, with a search for lower electronic states, in the DFT code (135 atoms): 605 s on 16 vCPUs (Intel Xeon).", "RPBE single point, with a search for lower electronic states, in the DFT code, 2 runs (135 atoms): 36 to 62 s each on one H200.", "r²SCAN relaxation, in which at least one calculation stopped for want of memory, 5 runs: 519 to 1,819 s each on 8 vCPUs (AMD EPYC, Intel Xeon).", "r²SCAN relaxation (135 atoms): 15 s on one H200.", "r²SCAN relaxation, 2 runs (135 atoms): 349 to 507 s each on 16 vCPUs (AMD EPYC, Intel Xeon).", "r²SCAN relaxation, 3 runs (135 to 432 atoms): 15 to 28 s each on one H100.", "r²SCAN single point, with a search for lower electronic states, in the DFT code (135 atoms): 140 s on one H200.", "r²SCAN single point, with a search for lower electronic states, in the DFT code, 4 runs (135 to 432 atoms): 42 to 126 s each on one H100.", "PBEsol single point, with a search for lower electronic states, in the DFT code, 4 runs (135 to 432 atoms): 29 to 102 s each on one H100.", "RPBE single point, with a search for lower electronic states, in the DFT code, 4 runs (135 to 432 atoms): 23 to 70 s each on one H100."]}